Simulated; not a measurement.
{"formula": "AlNbBr8", "space_group": "Cmcm", "property": "band gap", "method": {"name": "HSE06, without phonons or spin–orbit coupling, but for the values that name the coupling", "program": "dft", "known_error": ""}, "notes": ["HSE06's band edges were sought on its k-mesh, at points where the ground state's bands lie at or near their edges, and where its own levels pointed to a narrower gap. So a place that symmetry doesn't fix is usually taken from those bands, and is only rough.", "Coordinates of k are in the reciprocal axes of the conventional cell."], "structure": {"cell": {"a": 8.193, "b": 17.986, "c": 8.574}, "sites": [["Al", "4c", 0, 0.1859, 0.25], ["Nb", "4c", 0, 0.3922, 0.25], ["Br", "8f", 0, 0.1166, 0.0294], ["Br", "8f", 0, 0.3695, 0.5336], ["Br", "8g", 0.2203, 0.2709, 0.25], ["Br", "8g", 0.226, 0.4765, 0.25]], "relaxed_in": "r²SCAN+rVV10", "starting_structure": "a calculated one from the Materials Project"}, "values": {"band_gap_eV": 2.43, "gap_type": "indirect", "valence_top_at": "Γ", "conduction_bottom_at": "near k = (0, 0, 0.36)", "least_direct_gap_eV": 2.47, "least_direct_gap_at": "Γ", "band_gap_with_spin_orbit_eV": 2.4}, "ground_state": {"method": "r²SCAN+rVV10", "program": "dft", "energy_above_hull_meV_per_atom": 2, "band_gap_eV": 1.72, "magnetic_order": "none"}, "notes_on_the_results": {"notes": ["At their nearest, the two edges' k-points lie 0.26 Å⁻¹ apart.", "The gap with spin–orbit coupling is HSE06's, less the 0.03 eV that the coupling takes from the gap in r²SCAN on this structure."]}, "run_times": {"this_property": ["HSE06 single point with band energies (20 atoms, 3×3×3 k-mesh, bands at 6 k-points): 81 s on 32 vCPUs (Intel Xeon).", "r²SCAN single point, 2 runs (20 atoms): 16 s (3×3×3 k-mesh) and 23 s (90 k-points) on 4 vCPUs.", "r²SCAN single point with band energies, 2 runs (20 atoms, 3×3×3 k-mesh): 22 s (bands at 11 k-points) and 33 s (bands at 47 k-points) on 4 vCPUs (Intel Xeon 6975P-C).", "r²SCAN+SOC single point with band energies (20 atoms, 3×3×3 k-mesh, with a search for the band edges over many further k-points): 18 s on 16 vCPUs (AMD EPYC).", "Together these used 54 vCPU-minutes.", "Of these, the runs added for a study of the band edges with spin–orbit coupling (methods run: r²SCAN, r²SCAN+SOC) used 11 vCPU-minutes.", "A calculation may also rest on runs that weren't added for it."]}}